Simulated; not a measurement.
{"formula": "ZnGa2O4", "space_group": "Fd-3m", "property": "the optical frequencies, with the atoms that move in each", "method": {"name": "lattice dynamics at Γ, starting from the crystal as relaxed in r²SCAN+D4", "program": "our DFT code", "run_in": "r²SCAN+D4", "as_run": ["Our DFT code calculated the vibrations at Γ from displacements in r²SCAN+D4, for the relaxed crystal."], "in_general": "The harmonic frequencies at the zone centre of the primitive cell are calculated in the ground state's own method and magnetic order, for a metal or an insulator. They leave out the longitudinal shift, anharmonicity and the rest of the zone, so they can't show that a crystal is stable. Against 15 or more crystals' measurements, r²SCAN's and HSE06's highest frequency was typically 2 or 3% off, more if soft. Our DFT code gives the force constants, or VASP the forces on displaced atoms, from which our own scripts take them. The scripts impose the crystal's symmetry and the acoustic sum rule, and find the modes."}, "notes": ["Our DFT code calculated the vibrations at Γ from displacements in r²SCAN+D4, for the relaxed crystal."], "values": {"lowest_optical_vibration_at_Γ_in_cm⁻¹": 134, "highest_vibration_at_Γ_without_the_longitudinal_shift_in_cm⁻¹": 717}, "structure": {"origin_choice": 2, "cell": {"a": 8.304}, "sites": [["Zn", "8a", 0.125, 0.125, 0.125], ["Ga", "16d", 0.5, 0.5, 0.5], ["O", "32e", 0.2615, 0.2615, 0.2615]], "relaxed_in": "r²SCAN+D4", "starting_structure": "a calculated one from the Materials Project"}, "notes_on_the_results": {"notes": ["Optical vibrations at Γ in cm⁻¹, each with the element that has the largest share of its kinetic energy: 134 (×3, 93% Ga), 175 (×3, 54% Zn), 185 (×3, 94% Zn), 221 (×2, 99% Ga), 333 (×3, 100% O), 334 (×3, 71% Ga), 370 (×2, 100% O), 398 (×3, 67% O), 408 (99% Ga), 425 (×3, 93% O), 470 (×3, 95% O), 557 (×2, 99% O), 566 (×3, 91% O), 611 (×3, 99% O), 703 (99% O), 717 (100% O). In a polar crystal these are the transverse frequencies.", "Each element's frequency in cm⁻¹, if one of its atoms moved in every primitive cell, all in step, with the other atoms held, as a root mean square over sites and directions: Zn 212, Ga 267 and O 488. The root mean square of all the frequencies at Γ, with the three acoustic ones as zero, is 404 cm⁻¹."]}, "run_times": {"this_calculation": ["Our DFT code, r²SCAN+D4 finite-difference Γ-point phonons with their ground state (14 atoms, 4×4×4 k-mesh): 26 s on 16 vCPUs (AMD EPYC)."]}}